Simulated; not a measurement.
{"formula": "In2O3", "space_group": "Pbcn", "property": "electronic permittivity and Born charges", "method": {"name": "HSE06 perturbation theory, with the ions held, on the structure from r²SCAN", "program": "dft", "known_error": "In our tests of HSE06 on 19 crystals without moments, the electronic permittivity was typically 2% from the measured one, and at worst 35% too low."}, "notes": ["The indices and the reflectance, at normal incidence, hold well below the gap and above the vibrations, and the polarisability is by Clausius and Mossotti's relation. A single permittivity is a mean over directions, and the single index and the reflectance follow from the mean electronic permittivity. The principal indices are listed lowest first, and the birefringence is their spread.", "Tensors have x along a and y in the plane of a and b, and a Born tensor is that of the atom at its site's listed position, with a row for each direction of the field. An element's sites are numbered in the structure's order.", "The structure's stability wasn't tested in HSE06.", "The remaining notes are on the crystal's structure and ground state.", "The gap of an oxide of Zn, Cd, In or tetravalent Sn in r²SCAN is often half the real one."], "caution": "The crystal's structure or ground state is in some doubt; see the notes after the results.", "values": {"electronic_permittivity": 4.37, "refractive_index": 2.09, "principal_refractive_indices": [2.081, 2.091, 2.099], "birefringence": 0.018, "reflectance_below_the_gap": 0.125, "electronic_polarisability_Å3_per_formula_unit": 7.79, "electronic_permittivity_tensor": [[4.33, 0, 0], [0, 4.41, 0], [0, 0, 4.37]], "born_charges_e": [{"site": "In", "mean": 3.41, "tensor": [[3.4, 0.04, -0.17], [0.06, 3.44, 0.16], [-0.18, 0.07, 3.4]]}, {"site": "O1", "mean": -2.25, "tensor": [[-1.86, 0, -0.11], [0, -2.4, 0], [-0.08, 0, -2.5]]}, {"site": "O2", "mean": -2.29, "tensor": [[-2.47, 0.07, -0.22], [0.04, -2.24, -0.23], [-0.09, -0.32, -2.15]]}]}, "measured": ["Measured on In2O3 (Ia-3): electronic permittivity 3.95.", "Measured on In2O3 (Ia-3): electronic permittivity 4.5.", "Measured on In2O3 (Ia-3): refractive index 1.95 (at 1250 nm).", "Measured on In2O3 (Ia-3): refractive index 1.9985 (minimum-deviation prism)."], "structure": {"cell": {"a": 7.974, "b": 5.516, "c": 5.611}, "sites": [["In", "8d", 0.1146, 0.2475, 0.0288], ["O", "4c", 0, 0.9573, 0.25], ["O", "8d", 0.1508, 0.3904, 0.3955]], "relaxed_in": "r²SCAN", "starting_structure": "a calculated one from the Materials Project"}, "ground_state": {"method": "r²SCAN", "program": "dft", "energy_above_hull_meV_per_atom": 39, "magnetic_order": "none"}, "notes_on_the_results": {"notes": ["The field's k-mesh was a little too coarse. So the response is corrected by two thirds of the change that r²SCAN shows from that mesh to a converged one, since HSE06's electronic permittivity changed by about that share in our tests. Uncorrected, its mean is 4.31.", "The remaining notes are on the crystal's structure and ground state.", "The crystal lies 39 meV per atom above another structure of this formula, a measured one (COD 2310009) in space group Ia-3."]}, "run_times": {"this_property": ["HSE06 single point (20 atoms, 24 k-points): 34 s on 16 vCPUs (AMD EPYC).", "HSE06 DFPT permittivity and Born charges with their ground state (20 atoms, 24 k-points): 8.0 min on 16 vCPUs (AMD EPYC).", "r²SCAN DFPT permittivity and Born charges with their ground state, 2 runs (20 atoms): 74 s (24 k-points) and 3.6 min (72 k-points, 800-point k-mesh for the field's response in a reduced basis) on 16 vCPUs.", "Together these used 3.6 vCPU-hours."]}}